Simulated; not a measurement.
{"formula": "Y2NiPt3In2", "space_group": "P3m1", "property": "plasma frequency and Fermi velocity", "method": {"name": "r²SCAN", "program": "The DFT code and BoltzTraP2 26.3.1", "known_error": "In our tests on 28 metals, its plasma frequencies missed the measured ones by 13% in the median and were mostly too high, most of all in the magnets Fe and FeSn, at 1.7 and 2.6 times the measured."}, "notes": ["BoltzTraP2 interpolated the bands from 192 irreducible k-points. The sums over the Fermi surface are at 300 K, without spin–orbit coupling. The plasma frequency is Drude's, unscreened. All electrons are taken to have one mean free path λ, which isn't calculated. Correlations that make electrons heavier are left out."], "values": {"plasma_frequency_eV": 4.47, "rms_fermi_velocity_1e5_m_per_s": 4.96, "resistivity_times_mean_free_path_1e-16_ohm_m2": 13.6, "lowest_plasma_frequency_eV": 3.76, "highest_plasma_frequency_eV": 4.78, "resistivity_times_mean_free_path_along_best_axis_1e-16_ohm_m2": 11.8, "resistivity_times_mean_free_path_along_worst_axis_1e-16_ohm_m2": 19.6}, "structure": {"cell": {"a": 4.516, "c": 8.882}, "sites": [["Y", "1a", 0, 0, 0], ["Y", "1b", "1/3", "2/3", 0.4942], ["Ni", "1a", 0, 0, 0.3304], ["Pt", "1a", 0, 0, 0.6411], ["Pt", "1b", "1/3", "2/3", 0.1655], ["Pt", "1b", "1/3", "2/3", 0.8386], ["In", "1c", "2/3", "1/3", 0.2555], ["In", "1c", "2/3", "1/3", 0.7445]], "relaxed_in": "r²SCAN", "starting_structure": "a calculated one from the Open Quantum Materials Database"}, "ground_state": {"method": "r²SCAN", "program": "dft", "energy_above_hull_meV_per_atom": 47, "magnetic_order": "none"}, "notes_on_the_results": {"notes": ["The plasma frequency is 4.78 eV in the ab plane and 3.76 along c, with a root mean square of 4.47. On their own k-mesh, these sums have 0.61 states per eV and atom at the Fermi level.", "The resistivity times λ is 11.8 × 10⁻¹⁶ Ω m² in the ab plane and 19.6 along c, with a harmonic mean of 13.6."]}, "run_times": {"this_property": ["r²SCAN single point with band energies (8 atoms, 375 k-points, bands at 69 k-points): 25 s on 4 vCPUs (AMD EPYC).", "r²SCAN single point with band energies, 2 runs (8 atoms, 375 k-points): 12 s (bands at 192 k-points) and 26 s (bands at 320 k-points) on 16 vCPUs (AMD EPYC).", "BoltzTraP2, band interpolation and Boltzmann transport, 2 runs (8 atoms, 5 bands): 7 s (69 irreducible k-points) and 7 s (192 irreducible k-points) on 4 vCPUs (AMD EPYC).", "Together these used 13 vCPU-minutes."]}}